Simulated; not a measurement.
{"formula": "Y8GeP3S4", "space_group": "R-3m", "property": "electric field gradients and quadrupole couplings", "method": {"name": "r²SCAN", "program": "dft", "known_error": "In our tests on 74 crystals, 83 quadrupole couplings of various elements lay typically 10% from the measured ones, and within 25% four times in five, though small ones can be far off."}, "notes": ["The gradients are for atoms at rest. Vzz is the tensor's principal value of largest size. A coupling is the size of eQVzz/h, for the isotope's tabulated quadrupole moment Q (Stone, IAEA, INDC(NDS)-0833, 2021). A site's number counts its element's sites in the structure's order."], "caution": "Some of these results are doubtful; see the notes after them.", "values": {"sites": {"Y1": {"Vzz_1e21_V_per_m2": 0.53, "asymmetry": 0.0}, "Y2": {"Vzz_1e21_V_per_m2": -1.66, "asymmetry": 0.36}, "Ge": {"Vzz_1e21_V_per_m2": 0.48, "asymmetry": 0.0, "isotope": "73Ge", "quadrupole_coupling_size_MHz": 2.26, "highest_NQR_line_MHz": 0.376}, "P": {"Vzz_1e21_V_per_m2": 0.71, "asymmetry": 0.62}, "S1": {"Vzz_1e21_V_per_m2": -0.82, "asymmetry": 0.0, "Vzz_axis": "along c", "isotope": "33S", "quadrupole_coupling_size_MHz": 1.37, "highest_NQR_line_MHz": 0.684}, "S2": {"Vzz_1e21_V_per_m2": -1.23, "asymmetry": 0.11, "Vzz_axis": "at 47° to its shortest bond (to Y)", "isotope": "33S", "quadrupole_coupling_size_MHz": 2.07, "highest_NQR_line_MHz": 1.04}}}, "structure": {"cell": {"a": 7.982, "c": 19.531}, "sites": [["Y", "6c", 0, 0, 0.2531], ["Y", "18h", 0.166, 0.834, 0.5856], ["Ge", "3a", 0, 0, 0], ["P", "9e", 0.5, 0, 0], ["S", "3b", 0, 0, 0.5], ["S", "9d", 0.5, 0, 0.5]], "relaxed_in": "r²SCAN", "starting_structure": "a calculated one from the Alexandria database"}, "ground_state": {"method": "r²SCAN", "program": "dft", "energy_above_hull_meV_per_atom": 7, "magnetic_order": "none"}, "notes_on_the_results": {"notes": ["By Löwdin's projections, S1's p orbital along the axis of Vzz holds 1.60 electrons, and the two across it 1.60 each on average; S2's p orbital along the axis of Vzz holds 1.60 electrons, and the two across it 1.60 each on average. These counts move charge from anions to cations, so they compare only between sites with like neighbours, and to about 0.03 electron. In our tests an imbalance of under 0.2 electron followed the gradient poorly.", "At Y1, Y2, Ge and P, a coarser mesh of k-points may change the gradient by up to a quarter, or by 0.04 × 10²¹ V/m² where it is small."]}, "run_times": {"this_property": ["r²SCAN single point with electric field gradients, 2 runs (16 atoms): 9 s (7×7×7 k-mesh) and 11 s (8×8×8 k-mesh) on 16 vCPUs (AMD EPYC).", "r²SCAN single point (16 atoms, 676 k-points): 20 s on 16 vCPUs (AMD EPYC).", "Together these used 11 vCPU-minutes."]}}